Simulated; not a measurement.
{"formula": "CoMnV4O12", "space_group": "P1", "property": "band gap and magnetic moments under pressure", "method": {"name": "r²SCAN+U (U = 2.3 eV on Co, 1.7 eV on Mn and 1 eV on V), from cells of slightly less and more volume with the shape and atoms relaxed, at 0 K", "program": "dft", "known_error": "In our tests of r²SCAN on nine mostly stiff crystals without moments, the gap's dE/d ln V was on average 1.0 eV from the measured one and its dE/dP 7 meV per GPa, though a soft crystal's error per GPa can be many times that, and those tests say nothing of a magnet's slopes."}, "notes": ["The remaining notes are on the crystal's structure and ground state.", "In our tests on oxides, the gap in r²SCAN with a U missed measured ones by 0.5 eV on average, and was about as often too wide as too narrow.", "r²SCAN+U can choose the wrong magnetic order, or give one to a crystal that really has none.", "With a U, an order of the d orbitals can distort a crystal far more than it really does."], "caution": "Some of these results are doubtful; see the notes after them.", "structure": {"cell": {"a": 5.811, "b": 6.754, "c": 6.766, "alpha": 83.77, "beta": 74.69, "gamma": 74.46}, "sites": [["Co", "1a", 0, 0, 0], ["Mn", "1a", 0.4983, 0.1739, 0.826], ["V", "1a", 0.0076, 0.8804, 0.5231], ["V", "1a", 0.4955, 0.2932, 0.299], ["V", "1a", 0.504, 0.7016, 0.7037], ["V", "1a", 0.99, 0.4761, 0.1225], ["O", "1a", 0.0271, 0.9981, 0.2952], ["O", "1a", 0.1014, 0.286, 0.954], ["O", "1a", 0.2002, 0.4391, 0.2785], ["O", "1a", 0.3021, 0.731, 0.5419], ["O", "1a", 0.381, 0.892, 0.8718], ["O", "1a", 0.474, 0.1716, 0.5248], ["O", "1a", 0.5255, 0.475, 0.8242], ["O", "1a", 0.6161, 0.1259, 0.1079], ["O", "1a", 0.6972, 0.4545, 0.271], ["O", "1a", 0.7994, 0.7225, 0.5608], ["O", "1a", 0.8984, 0.0475, 0.7138], ["O", "1a", 0.9659, 0.7053, 0.0066]], "relaxed_in": "r²SCAN+U (U = 2.3 eV on Co, 1.7 eV on Mn and 1 eV on V)", "starting_structure": "a calculated one from the Materials Project"}, "values": {"gap_slope_with_pressure_meV_per_GPa": null, "gap_slope_with_log_volume_eV": null, "least_direct_gap_slope_with_log_volume_eV": 4.93, "log_moment_slope_with_log_volume": -0.08, "hydrostatic_bulk_modulus_GPa": 58.0}, "ground_state": {"method": "r²SCAN+U", "program": "dft", "energy_above_hull_meV_per_atom": 0, "band_gap_eV": 1.87, "magnetic_order": "ferromagnetic"}, "notes_on_the_results": {"notes": ["With 2% less and more volume (steps of 0.02 in ln V), and the shape and atoms relaxed, in the same magnetic order, the pressure changes by +1.20 and −1.12 GPa, which is a bulk modulus of 58.0 GPa. Each 1% of volume changes a by 0.24%, b by 0.35% and c by 0.36%, and the angles too.", "The r²SCAN+U gap changes by −82 meV when squeezed and by +92 meV when stretched. Those make no single slope. The squeezed side alone gives a dE/d ln V of 4.08 eV and the stretched side 4.60, and neither counts as a result.", "The least direct gap changes by −95 meV when squeezed and by +102 meV when stretched, so its dE/d ln V is 4.93 eV and its dE/dP is −84.9 meV per GPa.", "The integral of the spin density's size, which is 0.46 μB per atom, changes by +0.15% when squeezed and by −0.15% when stretched, so d ln m/d ln V is −0.08. The net moment doesn't change.", "The remaining notes are on the crystal's structure and ground state.", "The crystal's structure is within 0.1 Å of space group C2.", "The crystal's relaxation began in space group C2 with 18 atoms in the primitive cell, and didn't keep that symmetry."]}, "run_times": {"this_property": ["r²SCAN+U relaxation in a fixed cell, 9 runs (18 atoms, 175 k-points, spin-polarised): from 52 s (1 step) to 3.7 min (6 steps) on 16 vCPUs (AMD EPYC), summing to 24 min.", "r²SCAN+U single point with band energies, 3 runs (18 atoms, 175 k-points, spin-polarised): from 52 s to 63 s (both of those: bands at 74 k-points) on 16 vCPUs (AMD EPYC), summing to 2.8 min.", "Together these used 7.1 vCPU-hours."]}}